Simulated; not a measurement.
{"formula": "GaN", "space_group": "P6_3mc", "property": "the elastic constants, and the bulk, shear and Young's moduli, in HSE06", "method": {"name": "small strains in HSE06, starting from the crystal as relaxed in HSE06", "program": "dft", "run_in": "HSE06", "as_run": ["The DFT code strained the relaxed crystal in HSE06. Its stresses are corrected for a coarse k-mesh by runs of r²SCAN."], "in_general": "The crystal is relaxed in HSE06, with D3 dispersion if its ground state is in HSE06+D3 or has layers, chains or molecules, and strained slightly along each independent direction, in its magnetic order. Each cell's atoms are relaxed on a coarse k-mesh, and r²SCAN's change of stress on a fine one corrects for that, except in magnetic, correlated or nearly gapless insulators. The moduli are Hill's means at 0 K. The DFT code relaxes the crystal and each strained cell's atoms, and gives the stresses. Our own scripts combine them and fit the constants."}, "notes": ["The DFT code strained the relaxed crystal in HSE06. Its stresses are corrected for a coarse k-mesh by runs of r²SCAN."], "structure": {"cell": {"a": 3.185, "c": 5.177}, "sites": [["Ga", "2b", "1/3", "2/3", 0], ["N", "2b", "1/3", "2/3", 0.3772]], "relaxed_in": "HSE06", "starting_structure": "a calculated one from the Materials Project"}, "values": {"bulk_modulus_in_HSE06_in_GPa": 199, "shear_modulus_in_HSE06_in_GPa": 116, "Young's_modulus_in_HSE06_in_GPa": 291}, "notes_on_the_results": {"notes": ["Elastic constants in GPa (atoms relaxed under strains of about 1%, x along a and y in the plane of a and b): C₁₁ = 367, C₁₂ = 133, C₁₃ = 96.9, C₃₃ = 401, C₄₄ = 100.", "A polycrystal, by Hill's mean: bulk modulus 199 GPa, shear modulus 116 GPa, Young's modulus 291 GPa, Poisson's ratio 0.26.", "Held at the hybrid's lattice and not its own, and with its atoms relaxed, r²SCAN gives a bulk modulus of 197 GPa and a shear modulus of 114 GPa."]}, "run_times": {"this_calculation": ["r²SCAN relaxation in a fixed cell for the elastic constants, 5 runs (4 atoms, 486 k-points, 3 steps): 7 to 37 s each on 4 vCPUs (Intel Xeon), summing to 80 s.", "HSE06 relaxation in a fixed cell for the elastic constants, 4 runs (4 atoms, 144 k-points, 3 steps): 15 s to 1.8 min each on 16 vCPUs (Intel Xeon), summing to 3.9 min.", "r²SCAN single point for the elastic constants, 8 runs (4 atoms): from 2 s (144 k-points) to 7 s (486 k-points) on 4 vCPUs (Intel Xeon), summing to 32 s.", "Together these used 69 vCPU-minutes."]}}